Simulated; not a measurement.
{"property": "migration barrier of a dopant or an impurity", "host": "MoS2", "host_structure": "bulk 2H", "guest": "Sb", "defect": "interstitial Sb", "charge": 3, "unpaired_electrons": 0, "choice_of_charge": "A rough first look in r²SCAN tried the charges +3, +1, 0 and −1. This one was taken as the lowest of those over part of the gap. It needn't be the stable one at a given Fermi level.", "definition": "The highest point of the lowest path that was found on which the guest can travel without end in at least one direction, counted from the defect's lowest form (a form is a relaxed local minimum), at a fixed charge and spin. As for diffusion in equilibrium, the path needn't pass through that form, though a guest that starts there has to get out of it first. The guest may take a host atom's site while that atom stays beside it (within 3.3 Å for the lowest form, unless the path has a lower one, and about 4.7 Å on the way, or 0.3 Å more in the larger cell). It leaves out the energy to form the defect, and any trapping at others.", "method": "Plane-wave PAW DFT in our DFT code, on the host's measured lattice (Physical Review B 65, 092105, 2002), with the supercell fixed and all atoms free, but for one far atom in each layer, whose two coordinates along the layer were fixed to keep the layers in register. Forms were relaxed from many starts and joined by climbing-image elastic bands, in r²SCAN at 420 eV, in 72 sites with one mean-value k-point. The search then went on from its low forms and hops in 192 sites with one mean-value k-point. In all it took 58 relaxations and 24 bands in r²SCAN. r²SCAN's barrier is from single points on the deciding structures, at 520 eV with 2×2×2 k-points. HSE06's adds to each of those the change from r²SCAN to HSE06 in the 72-site cell, where both relaxed the forms and the bands. HSE06 had no search of its own. The barrier has no spin polarisation. Single points at 420 eV, with the searches' k-points, then tested the lowest form and the highest saddle against r²SCAN's triplet and, if that lay under 2.5 eV above, against a start with opposite spins. Warnings about magnetism can come from those. A charged cell has a uniform background, and no correction, which would nearly cancel in a barrier. There is no zero-point, thermal, spin–orbit or added dispersion term.", "known_errors": "Against measured barriers of interstitials, r²SCAN missed 13 in covalent semiconductors, mostly silicon, by 0.11 eV on average (at worst 0.75 too low); 5 of H, Li and He in TiO₂, SnO₂ and In₂O₃ by 0.42 eV on average (at worst 1.15 too low); and 10 loosely measured ones, most in nitrides, by 0.43 eV on average (at worst 1.15 too low). HSE06 did about as well. None was of a halogen or in HfO₂, ZrO₂ or Al₂O₃, and a measured barrier can include trapping or be along a harder direction. The search can miss a lower form or path. A second one, with other random starts and twice the effort, moved 3 of 97 barriers by over 0.1 eV. VASP, on the same structures, came within 0.02 eV of 18 r²SCAN barriers of closed-shell defects in hosts with a gap, on average, and 0.11 at worst.", "doubts": ["Some of these results are doubtful; see the notes after them."], "migration_barrier_eV": {"r2SCAN": null, "HSE06": null}, "why_null": {"r2SCAN": "In r²SCAN, at the saddle, holes have spread into the host's valence band, so the defect doesn't hold this charge there.", "HSE06": "In r²SCAN, at the saddle, holes have spread into the host's valence band, so the defect doesn't hold this charge there."}, "path": {"about": "Structures and energies here are r²SCAN's as relaxed, before the final single points, and energies count from form A. A letter stands for all of a form's copies by symmetry, and a hop may be taken either way. Up to five of the lowest forms are listed, with those on the path. Other atoms than those named may lie well off their sites.", "forms": {"A": {"r2SCAN_energy_eV": 0.0, "is": "Sb between the sites. Nearest to the guest are 6 S at 2.55 Å."}, "B": {"r2SCAN_energy_eV": 1.3, "is": "Sb between the sites. Nearest to the guest are 4 S at 2.31 to 2.71 Å and 1 Mo at 2.85 Å."}, "C": {"r2SCAN_energy_eV": 4.98, "is": "Sb 0.8 Å from a site of Mo, with a displaced Mo atom 2.4 Å from it. Nearest to the guest are 2 S at 2.33 Å, 1 Mo at 2.42 Å and 2 Mo at 2.64 Å."}, "D": {"r2SCAN_energy_eV": 7.46, "is": "Sb between the sites. Nearest to the guest are 2 S at 2.36 Å, 2 Mo at 2.38 Å, 1 Mo at 2.70 Å and 2 S at 2.93 to 2.94 Å."}}, "hops": [{"hop": 1, "between": ["A", "A"], "largest_moves": "Sb by 3.2 Å", "r2SCAN_energies_along_it_eV": [0.0, 0.14, 0.72, 0.87, 0.77, 0.38, 0.06, 0.0], "is_the_highest": true}], "a_sequence_of_hops_that_repeats": [1], "at_the_highest_saddle": "Nearest to the guest are 2 S at 2.39 Å and 4 S at 2.88 Å."}, "r2SCAN_as_relaxed_by_sites_in_the_supercell_eV": {"72": 1.51, "192": 0.87, "72, for the larger cell's form and saddle": 1.51}, "structures": {"about": "The cells are the host's measured ones. The atoms are those within 4.5 Å of the guest, in Å from it, as r²SCAN relaxed them. The saddle needn't lie beside the lowest form.", "space_group": "P6_3/mmc (194)", "conventional_cell_ang": [[3.169, 0.0, 0.0], [-1.585, 2.744, 0.0], [0.0, 0.0, 12.324]], "supercell_ang": [[12.676, 0.0, 0.0], [-6.338, 10.978, 0.0], [0.0, 0.0, 24.648]], "lowest_form": ["Sb 0.00 0.00 0.00", "S 0.00 1.89 1.71", "S 1.64 0.94 -1.71", "S -1.64 -0.95 1.71", "S 0.00 -1.89 -1.71", "S -1.64 0.94 -1.71", "S 1.64 -0.95 1.71", "Mo 0.00 1.85 -3.23", "Mo 1.60 -0.93 -3.23", "Mo -1.60 0.92 3.23", "Mo 1.60 0.92 3.23", "Mo -1.60 -0.93 -3.23", "Mo 0.00 -1.85 3.23", "S 3.17 1.83 1.65", "S -3.17 1.83 1.65", "S 0.00 3.66 -1.65", "S 3.17 -1.83 -1.65", "S -3.17 -1.83 -1.65", "S 0.00 -3.66 1.65"], "highest_saddle": ["Sb 0.00 0.00 0.00", "S -1.05 -0.61 2.06", "S 1.05 0.61 -2.06", "S 2.27 -0.50 1.70", "S -2.27 0.50 -1.70", "S 0.70 2.21 1.70", "S -0.70 -2.21 -1.70", "Mo 0.70 0.40 3.33", "Mo -0.70 -0.40 -3.33", "S 0.67 -3.22 1.73", "S -0.67 3.22 -1.73", "S -2.45 2.20 1.73", "S 2.45 -2.20 -1.73", "Mo -0.89 -2.43 3.41", "Mo 0.89 2.43 -3.41", "Mo -2.55 0.45 3.41", "Mo 2.55 -0.45 -3.41", "S -2.44 -3.25 1.75", "S 2.44 3.25 -1.75", "S 4.04 0.49 -1.75", "S -4.04 -0.49 1.75"]}, "notes_on_the_results": {"doubts": ["r²SCAN's barrier changed by -0.64 eV from the smaller supercell to the larger, so it may not be converged in the cell's size. The larger has twice as many layers but is only 15% wider, so the guest is hardly more dilute along them.", "At the highest saddle the closed shell isn't the lowest electronic state. With opposite spins free to part, and no net moment, a single point is lower in r²SCAN by 0.14 eV. In r²SCAN a state with two unpaired electrons is 0.14 eV lower than the closed shell. The barrier as calculated is the closed shell's, and so may be too high."]}, "warnings_in_any_run_including_those_set_aside": {"cutoff_below_recommended": "The cutoff of 420 eV is below the recommended 500 eV.", "changed_orbitals": "An atom's p, d or f electrons moved to other orbitals or atoms between two SCF runs.", "neb_end_point": "The last end point has a residual force of 0.114 eV/Å, so the barrier from this end point is underestimated.", "lost_moment": "An atom or the cell lost its initial magnetic moment."}, "run_times": ["a first look at one charge, with several r²SCAN relaxations side by side, in our DFT code (73 atoms): 279 s on 16 vCPUs (AMD EPYC).", "a stretch of the search, which is many r²SCAN relaxations and elastic bands, in our DFT code, 2 runs (73 to 193 atoms): 2,799 to 4,194 s each on 16 vCPUs (AMD EPYC).", "r²SCAN single point, in our DFT code, 2 runs (73 atoms): 12 s each on 16 vCPUs (AMD EPYC).", "r²SCAN single point, at the higher cutoff and on the finer mesh, in our DFT code, 2 runs (193 atoms): 266 to 292 s each on 16 vCPUs (AMD EPYC).", "relaxations in r²SCAN and then in HSE06, in our DFT code (73 atoms): 75 s on 16 vCPUs (AMD EPYC).", "elastic bands in r²SCAN and then in HSE06, with their ends' relaxations, in our DFT code (73 atoms): 524 s on 16 vCPUs (AMD EPYC).", "HSE06 single point, in our DFT code (73 atoms): 62 s on 16 vCPUs (AMD EPYC).", "r²SCAN single points that test a closed shell against spin-polarised states, in our DFT code (193 atoms): 916 s on 16 vCPUs (AMD EPYC).", "r²SCAN and HSE06 single points that test a closed shell against spin-polarised states, in our DFT code, 2 runs (73 atoms): 479 to 497 s each on 16 vCPUs (AMD EPYC, Intel Xeon)."]}